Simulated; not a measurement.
{"material": "amorphous B₇₃C₂₇ at 1.938 g/cm³", "family": "covalent amorphous films", "design": {"base": "B", "second": "C", "second_percent": 27, "third": null, "third_percent": 0, "fourth": null, "fourth_percent": 0, "packing": 72}, "nominal_atomic_percent": {"B": 73.0, "C": 27.0}, "method": "One cell of this glass, which learned potentials quenched from the melt and DFT then relaxed. One cell's values scatter about the glass's. Springs hindered gas molecules from forming while it was hot, and where there is Si they also hinder any O from bonding to C or H. The density is an input. So fast a quench leaves far more dangling bonds than a real film has, and the composition may really crystallise or unmix. VASP then calculated the cells in r²SCAN+rVV10 at one k-point, without spin. A cell counts as relaxed if no force is over 0.15 eV/Å. A learned potential proposes how the ions follow a strain or a field, and directions in which it slides are pinned. That can leave one cell's modulus a fifth too high. The moduli are Voigt's averages, an upper bound. Neighbours are counted within 0.4 Å of the sum of their covalent radii but not across four-membered rings, and their means are over the atoms other than hydrogen. The mean bond length averages each kind of bond's median, and leaves out bonds to hydrogen. The formation energy is from the elements' crystals and molecules, whose runs had their own cutoff and k-meshes, with no correction. The electrons' responses are plain r²SCAN's. The spectrum is of independent electrons on a finer mesh, with the empty bands raised by HSE06's shift. The index is at 633 nm, from ε∞ in a finite field, with that spectrum's dispersion. A defect's absorption can pull a cell's index below √ε∞.", "check_against_measurements": {"summary": "Against measurements on deposited films, at their measured densities, this method's mean error, and its root-mean-square error in a change, were: Young's modulus 15% high and 31% (9 cases, and 4 with no value); index 31% high and 76% (10 cases, and 7 with no value); dielectric constant κ 4% low and 23% (13 cases, and 1 with no value). Over amorphous materials of all sorts, they were 1% high and 2% for 50 bond lengths, and 1% high and 13% for 53 coordination numbers. The index did no better than predicting no change. No formation energy or thermal conductivity was compared.", "properties": {"Young's modulus": {"bar": "missed, with an error in a change of 31%, against a bar of 22% and 143% for predicting no change", "least_change_taken_as_resolved": "37%"}, "dielectric constant κ": {"bar": "missed, with an error in a change of 23%, against a bar of 15% and 40% for predicting no change", "least_change_taken_as_resolved": "27%"}, "mean bond length": {"bar": "missed, with an error in a change of 2.7% among films, against a bar of 2% and 22% for predicting no change", "least_change_taken_as_resolved": "4%"}, "mean coordination number": {"bar": "missed, with an error in a change of 13% (15% among films), against a bar of 10% and 69% for predicting no change", "least_change_taken_as_resolved": "17%"}}, "failed": {"refractive index": "an error in a change of 76%, against a bar of 3.5% and 18% for predicting no change"}}, "atoms_in_the_cell": {"B": 72, "C": 27}, "density_g_per_cm3": 1.938, "youngs_modulus_gpa": 227.335, "mean_coordination": 4.566, "mean_bond_length_angstrom": 1.725, "formation_energy_ev_per_atom": 0.33, "pressure_gpa": -11.934, "bulk_modulus_gpa": 112.237, "shear_modulus_gpa": 97.785, "electronic_dielectric_constant": 10.548, "hse06_gap_between_levels_at_gamma_ev": 0.943, "failures": [], "structure_from_the_learned_potential": {"cubic_cell_side_angstrom": 9.812, "positions_angstrom": {"B": [[5.279, 7.634, 2.695], [5.787, 3.237, 5.871], [6.738, 6.006, 9.754], [8.49, 4.059, 7.215], [6.778, 7.597, 3.83], [7.122, 4.414, 8.936], [0.574, 6.389, 0.749], [1.522, 7.712, 5.449], [2.042, 0.603, 1.754], [4.833, 5.853, 7.198], [5.194, 0.319, 4.264], [4.89, 5.922, 0.365], [8.567, 1.962, 9.176], [4.734, 8.85, 0.007], [7.824, 8.867, 3.171], [5.191, 8.268, 4.339], [0.419, 0.76, 9.121], [9.638, 6.303, 7.95], [0.551, 9.771, 0.992], [2.067, 6.468, 8.798], [9.591, 8.725, 3.704], [6.987, 9.744, 1.861], [6.945, 0.622, 3.522], [2.124, 0.544, 0.033], [0.517, 0.46, 7.231], [2.532, 2.128, 0.86], [3.025, 9.031, 9.244], [6.873, 7.953, 1.966], [0.511, 1.263, 2.182], [7.363, 1.158, 0.523], [1.923, 0.167, 3.98], [3.951, 5.92, 4.328], [4.556, 6.279, 2.025], [6.731, 9.161, 4.756], [9.216, 1.799, 3.172], [2.727, 0.675, 5.423], [4.104, 6.747, 5.719], [4.159, 2.95, 0.938], [7.907, 8.019, 7.208], [6.564, 5.874, 7.802], [1.739, 8.022, 2.347], [9.095, 1.051, 0.776], [7.285, 2.952, 4.839], [7.639, 9.33, 6.22], [4.309, 9.145, 2.98], [0.539, 8.785, 8.322], [5.867, 4.476, 0.515], [6.843, 5.154, 4.607], [5.569, 3.417, 8.89], [9.408, 8.716, 6.475], [7.572, 6.443, 6.526], [0.321, 4.156, 9.334], [5.493, 0.667, 2.46], [9.644, 8.338, 1.981], [2.916, 8.42, 7.404], [4.351, 8.864, 8.16], [2.716, 3.985, 0.812], [9.104, 1.015, 4.833], [8.94, 6.435, 5.397], [6.154, 1.893, 9.36], [5.982, 4.269, 7.403], [5.398, 8.964, 1.563], [7.799, 1.527, 7.154], [1.801, 2.04, 8.972], [5.79, 1.964, 1.409], [5.157, 4.077, 3.1], [3.732, 5.79, 8.687], [5.393, 6.814, 8.701], [2.735, 5.312, 1.975], [4.26, 4.101, 7.843], [6.928, 9.258, 8.097], [4.235, 4.369, 9.585]], "C": [[7.995, 1.843, 4.018], [7.174, 0.964, 8.548], [9.209, 7.849, 7.968], [0.677, 5.693, 9.104], [4.513, 2.299, 6.065], [9.032, 7.146, 1.148], [2.87, 7.702, 6.028], [5.528, 3.442, 1.732], [4.213, 1.153, 5.287], [1.926, 1.043, 6.698], [7.441, 2.956, 6.42], [0.362, 0.486, 3.816], [2.661, 9.262, 2.78], [8.696, 3.566, 8.766], [1.551, 3.305, 0.07], [3.632, 2.801, 7.118], [7.491, 6.422, 4.739], [1.925, 8.058, 8.593], [0.081, 7.813, 5.101], [6.082, 3.927, 4.425], [5.696, 8.481, 8.59], [3.964, 5.191, 3.066], [1.787, 6.555, 1.771], [8.933, 0.627, 6.345], [7.679, 6.974, 0.935], [2.487, 2.043, 7.533], [9.01, 5.509, 6.719]]}}, "structure_relaxed_by_dft": {"cubic_cell_side_angstrom": 9.812, "positions_angstrom": {"B": [[5.293, 7.592, 2.671], [5.626, 3.156, 5.775], [6.764, 5.977, 9.734], [8.526, 4.124, 7.212], [6.794, 7.546, 3.788], [7.143, 4.376, 8.919], [0.61, 6.429, 0.709], [1.482, 7.854, 5.524], [2.021, 0.649, 1.783], [4.78, 5.97, 7.144], [5.23, 0.204, 4.275], [4.908, 5.901, 0.323], [8.603, 1.96, 9.15], [4.749, 8.786, 0.004], [7.844, 8.842, 3.161], [5.202, 8.158, 4.388], [0.424, 0.776, 9.142], [9.684, 6.326, 7.877], [0.555, 9.768, 0.999], [2.118, 6.511, 8.785], [9.644, 8.687, 3.68], [7.007, 9.713, 1.838], [6.965, 0.592, 3.52], [2.171, 0.609, 0.084], [0.493, 0.454, 7.324], [2.573, 2.172, 0.829], [3.064, 9.087, 9.303], [6.887, 7.905, 1.94], [0.485, 1.224, 2.235], [7.379, 1.085, 0.492], [1.887, 0.096, 4.003], [3.869, 6.075, 4.348], [4.504, 6.296, 1.961], [6.752, 9.117, 4.723], [9.175, 1.877, 3.124], [2.9, 0.137, 5.707], [4.132, 7.099, 5.575], [4.101, 2.999, 0.927], [7.94, 8.014, 7.202], [6.55, 5.8, 7.744], [1.696, 8.066, 2.414], [9.113, 1.075, 0.782], [7.225, 2.957, 4.846], [7.648, 9.302, 6.186], [4.335, 9.103, 2.986], [0.522, 8.765, 8.586], [5.887, 4.459, 0.481], [6.773, 5.133, 4.622], [5.587, 3.366, 8.889], [9.324, 8.732, 6.417], [7.579, 6.445, 6.57], [0.323, 4.183, 9.328], [5.498, 0.634, 2.471], [9.653, 8.342, 1.936], [2.793, 8.919, 7.411], [4.338, 8.95, 8.17], [2.699, 4.073, 0.806], [9.109, 1.045, 4.859], [8.928, 6.456, 5.379], [6.178, 1.876, 9.383], [6.089, 4.093, 7.388], [5.422, 8.927, 1.563], [7.761, 1.556, 7.158], [1.809, 2.071, 8.975], [5.682, 1.997, 1.489], [5.058, 4.138, 3.079], [3.754, 5.754, 8.606], [5.399, 6.777, 8.677], [2.767, 5.424, 1.93], [4.303, 3.984, 7.771], [6.94, 9.232, 8.082], [4.275, 4.351, 9.545]], "C": [[8.011, 1.879, 4.054], [7.186, 0.938, 8.551], [9.296, 7.902, 7.913], [0.701, 5.725, 9.045], [4.42, 2.158, 6.0], [9.052, 7.134, 1.114], [2.849, 8.135, 5.993], [5.505, 3.473, 1.732], [4.24, 0.913, 5.343], [2.024, 0.713, 6.887], [7.244, 2.963, 6.448], [0.353, 0.477, 3.861], [2.693, 9.287, 2.844], [8.708, 3.57, 8.725], [1.551, 3.386, 0.067], [3.595, 2.678, 7.08], [7.511, 6.349, 4.685], [1.95, 8.121, 8.683], [0.052, 7.823, 5.101], [5.973, 3.909, 4.428], [5.679, 8.484, 8.563], [3.935, 5.236, 3.119], [1.813, 6.649, 1.745], [8.951, 0.662, 6.372], [7.69, 6.951, 0.9], [2.507, 1.923, 7.57], [9.041, 5.516, 6.685]]}}, "run_times": ["melt and quenches on learned NEPs in LAMMPS, and an anneal on PET-MAD-S 1.6, 6 runs (99 to 101 atoms): 3,958 to 4,225 s each on 4 vCPUs (Intel Xeon).", "r²SCAN+rVV10 relaxation in VASP, 6 runs (99 to 101 atoms): 392 to 962 s each on 16 vCPUs (AMD EPYC, Intel Xeon).", "r²SCAN response to a field in VASP, 2 runs (99 atoms): 570 to 698 s each on 16 vCPUs (Intel Xeon).", "r²SCAN response to a field in VASP (again, by damped steps, as the Born charges had missed their sum rule) (99 atoms): 1,483 s on 16 vCPUs (Intel Xeon).", "r²SCAN+rVV10 force constants in VASP, 2 runs (99 atoms): 543 to 643 s each on 16 vCPUs (AMD EPYC).", "r²SCAN+rVV10 elastic constants in VASP, 6 runs (99 to 101 atoms): 712 to 1,481 s each on 16 vCPUs (AMD EPYC, Intel Xeon).", "HSE06 levels in VASP, 4 runs (99 to 101 atoms): 53 to 122 s each on 16 vCPUs (AMD EPYC).", "r²SCAN optical spectrum in VASP, 4 runs (99 to 101 atoms): 155 to 268 s each on 16 vCPUs (AMD EPYC, Intel Xeon).", "r²SCAN response to a field in VASP, with no result, 2 runs: 31 to 45 s each on 16 vCPUs (AMD EPYC)."]}